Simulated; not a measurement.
{"formula": "RbLuMgS3", "space_group": "Cmcm", "property": "band gap", "method": {"name": "HSE06, without phonons or spin–orbit coupling, but for the values that name the coupling", "program": "dft", "known_error": "In our tests on 150 semiconductors to which it gave 1 to 4 eV, HSE06 missed the measured gap by 0.3 eV on average, and was up to about 1 eV too narrow in ionic ones."}, "notes": ["Coordinates of k are in the reciprocal axes of the conventional cell."], "values": {"band_gap_eV": 3.96, "gap_type": "indirect", "valence_top_at": "Γ", "conduction_bottom_at": "zone-boundary point k = (0, 1, 0)", "least_direct_gap_eV": 4.05, "least_direct_gap_at": "zone-boundary point k = (0, 1, 0)", "band_gap_with_spin_orbit_eV": 3.93}, "structure": {"cell": {"a": 4.003, "b": 14.574, "c": 10.505}, "sites": [["Rb", "4c", 0, 0.2623, 0.25], ["Lu", "4a", 0, 0, 0], ["Mg", "4c", 0, 0.5412, 0.25], ["S", "4c", 0, 0.9461, 0.25], ["S", "8f", 0, 0.3806, 0.5514]], "relaxed_in": "r²SCAN+rVV10", "starting_structure": "a calculated one from the Open Quantum Materials Database"}, "ground_state": {"method": "r²SCAN+rVV10", "program": "dft", "energy_above_hull_meV_per_atom": 69, "band_gap_eV": 3.31, "magnetic_order": "none"}, "notes_on_the_results": {"notes": ["The gap with spin–orbit coupling is HSE06's, less the 0.03 eV that the coupling takes from the gap in r²SCAN on this structure."]}, "run_times": {"this_property": ["HSE06 single point with band energies (12 atoms, 24 k-points, bands at 3 k-points): 19 s on 16 vCPUs (Intel Xeon).", "r²SCAN single point, 2 runs (12 atoms): 11 s (48 k-points) and 16 s (144 k-points) on 4 vCPUs (Intel Xeon).", "r²SCAN single point with band energies, 3 runs (12 atoms, 48 k-points): from 14 s (bands at 12 k-points) to 19 s (bands at 52 k-points) on 4 vCPUs (Intel Xeon), summing to 48 s.", "r²SCAN+SOC single point with band energies (12 atoms, 48 k-points, with a search for the band edges over many further k-points): 16 s on 16 vCPUs (Intel Xeon).", "Together these used 14 vCPU-minutes.", "Of these, the runs added for a study of the band edges with spin–orbit coupling (methods run: r²SCAN, r²SCAN+SOC) used 9.3 vCPU-minutes.", "A calculation may also rest on runs that weren't added for it."]}}